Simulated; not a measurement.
{"formula": "CaYNiO4", "space_group": "I4mm", "property": "magnetic ordering temperature, exchange couplings and magnons", "method": {"name": "r²SCAN linear response, with a classical Monte Carlo", "program": "The DFT code and UppASD 6.0.2"}, "notes": ["These values belong to the calculated collinear order, which may well not be the real one, and another order would have others.", "The spins are turned slightly, with all the electrons free to relax, and the energy is mapped on E = −Σ J e·e over pairs of unit vectors, so a positive J favours parallel spins.", "The response leaves out the U with which the crystal was relaxed.", "The model leaves out anisotropy, which can hold a collinear order against a small gain.", "The Curie–Weiss temperature is much rougher than an ordering temperature, and can have the wrong sign where couplings compete.", "A coupling's neighbours are the number of such pairs that an atom of its first site has, on average.", "The remaining notes are on the crystal's structure and ground state.", "r²SCAN+U can choose the wrong magnetic order, or give one to a crystal that really has none."], "caution": "Some of these results are doubtful; see the notes after them.", "structure": {"cell": {"a": 3.702, "c": 11.752}, "sites": [["Ca", "2a", 0, 0, 0], ["Y", "2a", 0, 0, 0.2805], ["Ni", "2a", 0, 0, 0.637], ["O", "2a", 0, 0, 0.4664], ["O", "2a", 0, 0, 0.8092], ["O", "4b", 0, 0.5, 0.1487]], "relaxed_in": "r²SCAN+U (U = 2.4 eV on Ni)", "starting_structure": "a guess, made by putting other elements into a known structure and scaling its cell"}, "values": {"curie_temperature_K": null, "mean_field_temperature_K": null, "curie_weiss_temperature_K": 660, "model_keeps_the_order": false, "magnon_bandwidth_meV": null, "mean_spins_with_what_they_induce_μB": {"Ni": 1.0}, "chief_couplings": [{"pair": "Ni–Ni", "distance_Å": 3.7, "neighbours": 4, "J_meV": 65.7}, {"pair": "Ni–Ni", "distance_Å": 5.24, "neighbours": 4, "J_meV": -9.5}, {"pair": "Ni–Ni", "distance_Å": 7.4, "neighbours": 4, "J_meV": -11.0}, {"pair": "Ni–Ni", "distance_Å": 11.12, "neighbours": 4, "J_meV": -7.1}, {"pair": "Ni–Ni", "distance_Å": 11.12, "neighbours": 16, "J_meV": 0.0}]}, "ground_state": {"method": "r²SCAN+U", "program": "dft", "energy_above_hull_meV_per_atom": 59, "magnetic_order": "ferromagnetic", "kind_of_order_is_decided_in_this_method": false}, "notes_on_the_results": {"notes": ["An oxide or a halide without a gap is often a false metal, whose couplings can be far from the real crystal's.", "In this calculation it is a metal.", "All of one atom's couplings add up to: Ni +171 meV. The model fades them out between 12 and 24 Å, and each sum is of the faded ones, though the chief couplings are given whole.", "Cooled in UppASD, the model ends in a spiral or canted state, 6.0 meV per spin below this order. That gain is 6.5% of the cooled state's energy. In that state the Ni–Ni pairs at 3.70 Å that are parallel in this order have a mean cosine of +0.77, and the Ni–Ni pairs at 7.40 Å that are parallel in this order have a mean cosine of +0.17.", "In a classical Monte Carlo (UppASD) the cooled state orders at 140 K, against 706 K in mean field. Since that state isn't the collinear order that was calculated, neither of its temperatures is given as a value. Couplings from small turns may not hold so far from the calculated order, so they suggest only that turning some spins would lower it. In one direction its order has next to no stiffness, since its layers or chains are hardly coupled or since couplings cancel, and a lone layer or chain of such spins never quite orders. So the Monte Carlo's figure is only an estimate: the temperature at which the order spreads across the finite sample that was simulated, or across one of its layers. Whether and where the real crystal orders would depend on its anisotropy and on quantum fluctuations, which are left out.", "The response is on a k-mesh of 1,125 points, with a smearing of 0.1 eV.", "A metal's distant couplings converge slowly. In our test on 142 metals of up to 16 atoms, by the force theorem, a k-mesh 1.5 times as fine, with the couplings faded out by 36 Å, changed the mean-field temperature by a median 1%. It changed those stiffnesses and magnon speeds that we would give as values by a median 3%, and one in ten by over 14%, and it reversed the order's stability against small turns in 9 of the metals.", "The remaining notes are on the crystal's structure and ground state.", "The magnetic order is undecided, since the lowest states are too close to rank with confidence.", "The Ni ions lie on a symmetry axis and, by a rough count from the net moment, may have their d level partly filled, and no run started from a Jahn–Teller distortion that alternates from ion to ion. So r²SCAN+U could have missed a gap that needs such a distortion, or an order of the orbitals or charges.", "The crystal comes out as a metal with its U, which suits insulators: a U favours moments, and an order of charges or orbitals that would open a gap can be missed."]}, "run_times": {"this_property": ["r²SCAN single point (7 atoms, 200 k-points, spin-polarised, light settings): 9 s on 4 vCPUs (AMD EPYC).", "r²SCAN single point with exchange couplings (7 atoms, 1,125 k-points, spin-polarised): 4.4 min on 4 vCPUs (Intel Xeon).", "UppASD, classical Heisenberg Monte Carlo temperature scan with the model's ground state (1 spin and 350 couplings per cell, supercells of some thousands of spins): 18 min on 2 vCPUs (AMD EPYC).", "UppASD, classical Heisenberg Monte Carlo temperature scan with the model's ground state, repeated with runs 16 times as long (1 spin and 350 couplings per cell, supercells of some thousands of spins): 26 min on 16 vCPUs (AMD EPYC).", "Together these used 7.9 vCPU-hours."]}}